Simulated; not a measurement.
{"formula": "MnCrVS4", "space_group": "Cm", "property": "phonon spectrum", "method": {"name": "harmonic phonons by finite displacements in r²SCAN", "program": "The DFT code for the forces and phonopy 4.13 for the dynamical matrices, with our own scripts for the force constants, their interpolation and the sums", "known_error": "In our tests on crystals that r²SCAN makes magnetic metals, the highest optical frequency at Γ, without any longitudinal shift, was typically 4% from the measured one and at worst 19% (12 crystals), but it gave a stable ferromagnet (hcp Co) a large imaginary mode in two programs. Those tests had phonopy's usual interpolation, and not this one, which hasn't been tested against measurement. It's least sure for the softest sound waves, which it can make too stiff or too soft, and so for the displacements, above all in layers, chains or molecules."}, "notes": ["The force constants are from frozen waves at 8 distinct wavevectors, on a superlattice that is at least 6 Å across.", "Its magnetic state has less symmetry than its space group, as has any distortion that comes with it, which can split modes, and where it makes two kinds of one named point, the softer is listed.", "The electrons are smeared by 0.15 eV, which weakens any anomaly that comes from the Fermi surface.", "On a superlattice under 10 Å across the displacements may be off by 5% or more, since it has few of the long waves on which they rest.", "The sums over the modes are given whether or not the crystal survives to each temperature, and leave out anharmonicity, thermal expansion, the electrons' part and the spins' part.", "The k-points can move a metal's low modes far: in our tests a denser mesh raised one by half in one metal, and made a large imaginary one real in another.", "An instability that the Fermi surface causes between the calculated wavevectors could be missed, as could a weak one to a uniform strain.", "The Debye temperature is that of a Debye spectrum with the same mean frequency, and can lie far from the usual one, which rests on the sound waves.", "Wavevectors q are in the reciprocal axes of the conventional cell.", "The remaining notes are on the crystal's structure and ground state.", "r²SCAN can give a metal moments that are too large, or that the real one lacks, and can choose the wrong order."], "caution": "Some of these results are doubtful; see the notes after them.", "values": {"has_imaginary_modes": false, "highest_frequency_cm-1": 365, "optical_frequencies_at_gamma_cm-1": [114, 152, 163, 174, 192, 201, 235, 247, 263, 277, 281, 300, 312, 322, 323, 332, 341, 361], "frequencies_at_zone_boundary_cm-1": {"q = (1, 0, 1/2)": [67, 77, 121, 131, 141, 146, 161, 164, 217, 237, 248, 264, 275, 296, 302, 305, 315, 317, 332, 343, 359], "q = (0, 0, 1/2)": [75, 88, 109, 113, 151, 153, 165, 175, 211, 231, 240, 271, 274, 288, 298, 302, 318, 328, 333, 341, 364], "q = (1, 0, 0)": [76, 93, 117, 132, 136, 137, 160, 174, 196, 226, 241, 259, 286, 295, 303, 312, 315, 323, 333, 346, 365], "q = (1/2, 1/2, 0)": [108, 121, 139, 147, 164, 180, 187, 189, 216, 235, 239, 266, 283, 294, 304, 307, 313, 319, 328, 334, 345], "q = (1/2, 1/2, 1/2)": [109, 122, 128, 141, 160, 168, 178, 199, 209, 234, 245, 256, 285, 290, 307, 313, 315, 326, 330, 339, 343]}, "dispersion_cm-1": {"(ζ, 0, 0)": {"ζ = 0": [0, 0, 0, 114, 152, 163, 173, 192, 201, 235, 247, 263, 277, 281, 300, 312, 322, 323, 332, 341, 361], "ζ = 1/4*": [27, 29, 42, 115, 152, 161, 171, 190, 199, 236, 246, 262, 276, 285, 300, 312, 320, 324, 332, 341, 362], "ζ = 1/2*": [52, 56, 82, 118, 149, 155, 167, 181, 198, 233, 246, 261, 277, 291, 300, 312, 318, 324, 332, 342, 364], "ζ = 3/4*": [69, 79, 114, 123, 137, 146, 164, 176, 197, 228, 242, 260, 283, 295, 302, 312, 316, 323, 333, 345, 365], "ζ = 1": [76, 93, 117, 132, 136, 137, 160, 174, 196, 226, 241, 259, 286, 295, 303, 312, 315, 323, 333, 346, 365]}, "(0, ζ, 0)": {"ζ = 0": [0, 0, 0, 114, 152, 163, 173, 192, 201, 235, 247, 263, 277, 281, 300, 312, 322, 323, 332, 341, 361], "ζ = 1/4*": [82, 88, 117, 147, 162, 172, 179, 191, 206, 227, 242, 260, 274, 286, 299, 308, 318, 322, 335, 339, 352], "ζ = 1/2*": [115, 131, 140, 145, 163, 172, 189, 202, 205, 233, 237, 264, 286, 292, 302, 306, 310, 322, 328, 337, 347], "ζ = 3/4*": [102, 107, 120, 138, 154, 165, 178, 182, 198, 239, 248, 269, 283, 295, 302, 308, 314, 321, 329, 335, 349], "ζ = 1": [76, 93, 117, 132, 136, 137, 160, 174, 196, 226, 241, 259, 286, 295, 303, 312, 315, 323, 333, 346, 365]}, "(0, 0, ζ)": {"ζ = 0": [0, 0, 0, 114, 152, 163, 173, 192, 201, 235, 247, 263, 277, 281, 300, 312, 322, 323, 332, 341, 361], "ζ = 1/8*": [25, 30, 48, 114, 149, 159, 174, 192, 202, 236, 246, 263, 278, 282, 300, 310, 319, 323, 334, 340, 361], "ζ = 1/4*": [48, 58, 91, 114, 138, 156, 168, 193, 206, 235, 244, 266, 278, 283, 300, 307, 317, 324, 337, 339, 362], "ζ = 3/8*": [67, 80, 106, 122, 138, 153, 160, 188, 209, 232, 242, 269, 276, 286, 299, 303, 317, 325, 335, 340, 363], "ζ = 1/2": [75, 88, 109, 113, 151, 153, 165, 175, 211, 231, 240, 271, 274, 288, 298, 302, 318, 328, 333, 341, 364]}}, "density_of_states": {"bin_width_cm-1": 20, "percent_of_modes": [0, 0, 1, 2, 3, 5, 7, 7, 8, 6, 4, 5, 5, 7, 8, 13, 12, 5, 1]}, "mean_frequency_cm-1": 234, "mean_frequency_by_element_cm-1": {"Mn": 178, "Cr": 219, "V": 199, "S": 261}, "debye_temperature_of_the_mean_frequency_K": 449, "widest_gap_cm-1": 0, "zero_point_energy_meV_per_atom": 43.5, "vibrational_free_energy_meV_per_atom": {"50 K": 43, "100 K": 42, "200 K": 29, "298 K": 8, "600 K": -100, "1000 K": -300}, "vibrational_entropy_J_per_K_mol_atoms": {"50 K": 1.3, "100 K": 6.1, "200 K": 16.9, "298 K": 25.3, "600 K": 41.7, "1000 K": 54.2}, "isochoric_heat_capacity_J_per_K_mol_atoms": {"50 K": 3.4, "100 K": 11.2, "200 K": 19.5, "298 K": 22.2, "600 K": 24.2, "1000 K": 24.7}, "isochoric_specific_heat_at_298_K_J_per_g_K": 0.544, "mean_on_site_force_constant_N_per_m": {"Mn": 123, "Cr": 169, "V": 133, "S": 139}, "rms_displacement_along_one_axis_at_298_K_Å": {"Mn": 0.088, "Cr": 0.075, "V": 0.078, "S": 0.08}, "rms_displacement_along_one_axis_at_0_K_Å": {"Mn": 0.046, "Cr": 0.042, "V": 0.044, "S": 0.048}, "rms_displacement_by_axis_at_298_K_Å": {"Mn": {"a": 0.086, "b": 0.093, "c": 0.082}, "Cr": {"a": 0.076, "b": 0.076, "c": 0.072}, "V": {"a": 0.076, "b": 0.081, "c": 0.077}, "S": {"a": 0.082, "b": 0.079, "c": 0.078}}}, "structure": {"cell": {"a": 12.707, "b": 3.452, "c": 6.1, "beta": 117.37}, "sites": [["Mn", "2a", 0, 0, 0], ["Cr", "2a", 0.4785, 0, 0.4391], ["V", "2a", 0.7397, 0, 0.7146], ["S", "2a", 0.1026, 0, 0.7392], ["S", "2a", 0.3683, 0, 0.6805], ["S", "2a", 0.6149, 0, 0.2719], ["S", "2a", 0.8628, 0, 0.1707]], "relaxed_in": "r²SCAN", "starting_structure": "a calculated one from the Open Quantum Materials Database"}, "ground_state": {"method": "r²SCAN", "program": "dft", "energy_above_hull_meV_per_atom": 62, "magnetic_order": "antiferromagnetic"}, "notes_on_the_results": {"notes": ["For the interpolation, each force constant is shared among its pair's periodic images, with weights that fall as the seventh power of their distance, and the shares are then adjusted to meet Born and Huang's conditions of rotational invariance and zero stress. That leaves the modes at the superlattice's own wavevectors as they were calculated.", "The zone's boundary is listed only where a wave doubles the cell. The softest mode there has 38% of its kinetic energy on S, 28% on Mn, 17% on V and 17% on Cr.", "The spectrum has no gap wider than 6 cm⁻¹.", "It's calculated as a metal, without LO–TO splitting, so if the real crystal has a gap, the top of each band of modes may be too low.", "The forces are those of its calculated antiferromagnetic order at 0 K.", "The dispersion's lines are in the reciprocal axes of the conventional cell, and run from Γ up to the wave that doubles the primitive cell. A point with * is interpolated, which is least sure for the lowest branches, and can make a real mode imaginary, or an imaginary one real. On a superlattice under 10 Å across, a low mode with * can be off by half or more, as one was in our test of HfVGe. The moments make some equivalent directions unlike. Each line is only one of those, and its indices don't say which.", "The remaining notes are on the crystal's structure and ground state.", "In its magnetic order, a distortion strains the crystal by up to 2.2% and shifts atoms by up to 0.07 Å, which is averaged out in the structure that is given.", "The ground state's bands, in r²SCAN, touch or overlap only slightly, and that functional can close a real gap."]}, "run_times": {"this_property": ["r²SCAN single point, 190 runs (spin-polarised): from 41 s (14 atoms, 448 k-points) to 6.6 min (28 atoms, 224 k-points) on 16 vCPUs, summing to 8.0 h.", "phonopy, phonon spectrum and thermal properties from given force constants (7 atoms): 2 s on 4 vCPUs (Intel Xeon).", "phonopy, phonon spectrum and thermal properties from given force constants (7 atoms): 2 s on 1 vCPU (Intel Xeon).", "phonopy, phonon density of states from given force constants (7 atoms): 1 s on 1 vCPU (Intel Xeon).", "phonopy, phonon dispersion from given force constants (7 atoms): 1 s on 1 vCPU (Intel Xeon).", "Together these used 128 vCPU-hours."]}}